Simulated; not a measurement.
{"fragment": "SiCl4", "formula": "SiCl4", "covered_by": "Si*, 12 in the cell, or 8.8 a nm²", "face": "C54-TiSi₂(111)", "about": "Part of a network of reactions for the thermal atomic layer deposition of TiSi2 on itself. The slab was cut from the crystal at rev-vdW-DF2's lattice (a = 4.805, b = 8.267, c = 8.541 Å), and is 6.9 Å thick, with its lowest 42% of atoms held and Si outermost. In rev-vdW-DF2 it had the lowest surface energy of 26 endings of 9 low-index faces that aren't polar, each in its smallest cell, at chemical potentials midway between those of the film's equilibria with its two neighbouring solids. In rev-vdW-DF2's tests of this slab with Cl, CO and an adatom, a finer k-mesh than the energies' moved an energy of adsorption by up to 0.01 eV (1.1%), a wider cell (where the site was the same) by 0.006 eV (0.5%), and more held layers by 0.04 eV (3.5%), where the percentages are of those energies' mean size. The film is taken to be this form of the crystal, though it may grow in another, or be amorphous.", "method": "Plane-wave PAW DFT in our DFT code. rev-vdW-DF2 made the structures and vibrations, from starts that learned potentials proposed, and r²SCAN+rVV10, optB88-vdW and RPBE are single points on those structures. optB88-vdW is close kin to rev-vdW-DF2, so their agreement shows little. RPBE has no dispersion, so it binds large fragments too weakly, to the slab and to each other. A star marks what is adsorbed. Energies are electronic, with no zero-point energy unless they say so. PET-MAD ran with D3 dispersion. The slab is Ti24Si48, with its lowest 30 atoms held, in a cell of 1.36 nm² by 27.5 Å, with a dipole correction. Its k-mesh is 2×2 shifted for structures and 3×3 for energies, which are extrapolated from a Gaussian smearing of 0.2 eV. Each energy had a search for lower electronic states. rev-vdW-DF2's also tested for a magnet, and the other methods have spin only where it found one. In a bond or a structure the slab's atoms are marked (s) and the layer's (l), and z is from the slab's highest atom under the layer alone. Atoms count as bonded within 1.22 times the sum of their covalent radii plus 0.1 Å, and hollows of different stacking aren't told apart. Wavenumbers are with the slab held still, so by the reduced mass the stretch of a bond to one of its atoms is too low, by up to about half where that atom is much the lighter. The layer is held still too, so the stretch of a heavy atom's bond to one of its light atoms can be several times too low. The layer serves as the surface. Its atoms stay near their places in the lowest arrangement found in which all touch the slab, and none of the slab's moves by over about 1.8 Å. Each energy is taken against that layer alone. Whatever the equation names is added to the whole layer. Whether such a layer would form, or last at a process's temperature, isn't tested here.", "the_layer_alone_in_rev-vdW-DF2": {"copies_by_their_bonds": {"Si to 4 Si and 2 Ti": 6, "Si to 2 Si and 1 Ti": 6}, "contacts_of_bonding_length_between_copies": {"Si–Si": 12}, "it_rebuilds_the_face": "It moves atoms of the slab by up to about 1.2 Å."}, "known_errors": ["Against 9 binding energies of H, O and small molecules on Ru, Rh and Ir, derived from measurements, the mean absolute error was 0.33 eV (29% of the mean size) in rev-vdW-DF2, 0.49 (43%) in r²SCAN+rVV10, 0.33 (29%) in optB88-vdW and 0.29 (25%) in RPBE. In rev-vdW-DF2, all of them were too strong. RPBE's error is mostly that of NH₃ and two alkanes, which it binds too weakly or not at all. In rev-vdW-DF2, 7 differences between them of over 0.2 eV (0.61 on average) were 25% off, and 100% had the right sign. So rev-vdW-DF2 missed our pass mark (0.2 eV and 25%, with differences under 50% off and 85% right in sign). Trends between faces are barely tested. No measured case had a halogen, a precursor or a large ligand, or was on Mo or a compound.", "That check is of clean faces. Among spectators only two values were checked, water's binding among O on Ru and CO's barrier to burning among O on Rh (with 0.44 of a layer, against the measured 0.5), and the mean absolute error was 0.18 eV (20% of the mean size) in rev-vdW-DF2, 0.33 (37%) in r²SCAN+rVV10, 0.18 (21%) in optB88-vdW and 0.27 (30%) in RPBE. These are too few for a pass.", "A lower arrangement may exist. A fragment that is no step's reactant has seldom had such a start.", "Of 161 random states and tops on covered faces, a search twice as long from another seed found one lower by over 0.1 eV for 29 (18%), by 1.12 eV at most, and only a higher one for 25. It found one for 1 of the 2 that had none.", "In 14 random cases with no spin in the narrower cells, VASP's r²SCAN+rVV10 gave the saddles' heights over their two ends within 0.008 eV of this program's on average (1.0% of their mean size), and 0.04 eV at worst."], "search": "The learned potential PET-MAD relaxed 112 starts, and then 96 changes to the lowest. The starts brought the free molecule down onto the layer, so a lower form may lie behind a barrier. Another learned potential relaxed the lowest again, with more starts. DFT relaxed 4 of the proposed structures.", "reaction": "SiCl4(g) → SiCl4*", "its_energy_eV": {"covered": {"rev-vdW-DF2": -0.39, "r²SCAN+rVV10": -0.38, "optB88-vdW": -0.5, "RPBE": 0.24, "range": "0.74 eV, 196% of their mean size (0.12 eV without RPBE)", "signs": "differ, but only by RPBE's"}, "clean": {"rev-vdW-DF2": -0.38, "r²SCAN+rVV10": -0.39, "optB88-vdW": -0.49, "RPBE": 0.21}}, "rise_from_the_clean_face_eV": {"rev-vdW-DF2": -0.01, "r²SCAN+rVV10": 0.0, "optB88-vdW": -0.01, "RPBE": 0.03, "range": "0.04 eV, of values near zero (0.01 eV without RPBE)", "signs": "too near zero to tell"}, "in_rev-vdW-DF2": {"bonded": "no bond to the slab", "bonded_on_the_clean_face": "no bond to the slab", "bonds_to_the_slab_Å": "none, and the nearest contact is 3.76 Å", "own_bonds_Å": {"Cl1–Si2": 2.04, "Si2–Cl3": 2.03, "Si2–Cl4": 2.04, "Si2–Cl5": 2.04}, "bader_charge_e": -0.04, "bader_charges_e": {"Cl1": -0.74, "Si2": 2.86, "Cl3": -0.71, "Cl4": -0.73, "Cl5": -0.73}, "work_function_eV": {"the_layer_alone": 5.03, "with_it": 4.92}, "wavenumbers_cm-1": "12 16 30 32 35 38 139 140 205 206 207 393 577 579 593", "structure_Å": "Cl1 0.00 0.00 3.72; Si2 -0.08 -1.79 4.68; Cl3 -0.25 -1.47 6.69; Cl4 1.63 -2.85 4.31; Cl5 -1.69 -2.86 4.03"}, "run_times": ["a search for a fragment's layers with the learned potential PET-MAD (102 atoms): 2,171 s on 16 vCPUs (AMD EPYC).", "anneals by molecular dynamics, and relaxations with a learned potential, and not DFT (84 atoms): 143 s on one shared H100.", "relaxations with a learned potential, and not DFT, 2 runs (84 to 89 atoms): 1 to 19 s each on one shared H100.", "rev-vdW-DF2 relaxation of a slab in our DFT code, 6 runs (84 to 89 atoms): 62 to 325 s each on 16 vCPUs (AMD EPYC, Intel Xeon).", "rev-vdW-DF2 single point on a slab in our DFT code, with a search for lower electronic states, 4 runs (84 to 89 atoms): 19 to 460 s each on 16 vCPUs (AMD EPYC, Intel Xeon).", "a search for a fragment's poses with the learned potential PET-MAD (89 atoms): 384 s on 16 vCPUs (AMD EPYC).", "r²SCAN+rVV10 single point on a slab in our DFT code, with a search for lower electronic states, 2 runs (84 to 89 atoms): 214 to 252 s each on 16 vCPUs (Intel Xeon).", "optB88-vdW single point on a slab in our DFT code, with a search for lower electronic states, 2 runs (84 to 89 atoms): 48 to 123 s each on 16 vCPUs (AMD EPYC, Intel Xeon).", "RPBE single point on a slab in our DFT code, with a search for lower electronic states, 2 runs (84 to 89 atoms): 29 to 47 s each on 16 vCPUs (AMD EPYC, Intel Xeon).", "rev-vdW-DF2 force constants of an adsorbate by finite differences in our DFT code (89 atoms): 562 s on 16 vCPUs (AMD EPYC)."]}